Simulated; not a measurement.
{"formula": "Ba2GaSnN", "space_group": "P2_1/m", "property": "relaxed structure and formation energy", "method": {"name": "r²SCAN+rVV10", "program": "dft", "known_error": "On compounds with a large volume per atom in our tests, it missed measured formation enthalpies by 0.06 eV per atom and volumes by 1.7% on average. Its competing phases and elements may have used any of our builds. Put on one zero, their energies agreed within 0.13 meV per atom in nine of ten, but about one magnetic run in fifty ended in another state."}, "notes": ["A learned potential took the relaxation's first steps, and DFT finished it. No distortion of lower symmetry was looked for, except any that an order of spins or orbitals brings, so the crystal may be unstable against one.", "The values with spin–orbit coupling rest on a further run, with no atom moved. All the others leave it out.", "The hull is built from a list of measured and predicted phases of these elements, in the same method. Most of those were relaxed by a learned potential and then loosely by DFT, which in a few left the potential's cell as it was.", "A label such as Ba1 counts that element's sites, in the structure's order.", "The formation energy is relative to bcc Ba, α-Ga, grey Sn and N₂ molecules.", "Our list of phases has no other structure of this formula, so none was compared."], "caution": "Some of these results are doubtful; see the notes after them.", "structure": {"cell": {"a": 7.396, "b": 4.38, "c": 9.488, "beta": 109.2}, "sites": [["Ba", "2e", 0.1926, 0.25, 0.3743], ["Ba", "2e", 0.199, 0.25, 0.9641], ["Ga", "2e", 0.5517, 0.25, 0.7611], ["Sn", "2e", 0.6641, 0.25, 0.2978], ["N", "2e", 0.8201, 0.25, 0.8319]], "relaxed_in": "r²SCAN+rVV10", "before_relaxation": {"source": "a calculated one, made by putting other elements into a structure from the Materials Project or the Crystallography Open Database and relaxing it with the learned potential PET-OMat", "space_group": "P2_1/m", "cell": {"a": 7.438, "b": 4.458, "c": 9.666, "beta": 109.17}, "sites": [["Ba", "2e", 0.1948, 0.25, 0.3756], ["Ba", "2e", 0.2024, 0.25, 0.966], ["Ga", "2e", 0.5538, 0.25, 0.7612], ["Sn", "2e", 0.666, 0.25, 0.298], ["N", "2e", 0.8235, 0.25, 0.8317]]}}, "values": {"formation_energy_eV_per_atom": -0.803, "energy_above_hull_meV_per_atom": 0, "cohesive_energy_eV_per_atom": 3.95, "band_gap_eV": 0.0, "states_at_fermi_level_per_eV_per_atom": 0.07, "unenhanced_sommerfeld_coefficient_mJ_per_K2_per_mol_of_atoms": 0.16, "density_g_per_cm3": 5.46, "volume_Å3_per_atom": 29.03, "magnetic_order": "none", "formation_energy_with_spin_orbit_eV_per_atom": -0.805, "band_gap_with_spin_orbit_eV": 0.0, "states_at_fermi_level_with_spin_orbit_per_eV_per_atom": 0.07, "dimensions_of_bonding": 3, "is_polar": false, "nearest_neighbours_Å": {"Ga–N": 1.87, "Ga–Sn": 2.66, "Ba–N": 2.67}, "neighbours": {"Ba1": "2 N at 2.92 Å (97° apart), 3 Ga (2 at 3.41 and 1 at 3.76 Å) and 4 Sn (2 at 3.66, 1 at 3.73 and 1 at 3.79 Å)", "Ba2": "3 N (1 at 2.67 and 2 at 2.96 Å), 3 Ga (2 at 3.44 and 1 at 3.72 Å) and 3 Sn (2 at 3.69 and 1 at 3.83 Å)", "Ga": "1 N at 1.87 Å, 2 Sn at 2.66 Å and 4 Ba (2 at 3.41 and 2 at 3.44 Å)", "Sn": "2 Ga at 2.66 Å (111° apart) and 7 Ba at 3.66 to 3.83 Å", "N": "1 Ga at 1.87 Å and 5 Ba (1 at 2.67, 2 at 2.92 and 2 at 2.96 Å) [NGaBa₅ octahedron, uneven bonds, angles 83 to 97°]"}, "shortest_distances_of_other_pairs_Å": {"Ba–Ba": 3.9}, "lowest_mixture_of_other_formulas": [{"formula": "Ba3Ga2N4", "space_group": "Pnna", "share_of_atoms": 0.45, "formation_energy_eV_per_atom": -0.792, "structure_is_from": "the Materials Project"}, {"formula": "Ba3Ga2Sn2", "space_group": "Immm", "share_of_atoms": 0.35, "formation_energy_eV_per_atom": -0.755, "structure_is_by_analogy": true}, {"formula": "BaSn", "space_group": "Cmcm", "share_of_atoms": 0.2, "formation_energy_eV_per_atom": -0.87, "structure_is_from": "the Materials Project"}], "energy_above_that_mixture_meV_per_atom": -8}, "notes_on_the_results": {"notes": ["The states at the Fermi level are averaged over about 0.1 eV. Its bands overlap so little that this average may be what gives it most of them, so they and the Sommerfeld coefficient are only rough.", "Through its 2 N, Ba1 shares an edge with 1 Ba, and corners with 6 Ba (Ba–N–Ba 96 to 176°). Through its 3 N, Ba2 shares edges with 3 Ba, and corners with 6 Ba (Ba–N–Ba 96 to 176°). That count leaves out Ga and Sn.", "The relaxed crystal is itself among the listed phases, one from Alexandria.", "No moments survive from a start with parallel spins.", "It has no gap, as the valence and conduction bands overlap, by at least 0.13 eV.", "With spin–orbit coupling it has no gap, as the valence and conduction bands overlap by at least 0.13 eV. Without it there is none, as they overlap by at least 0.13 eV. The two overlaps come from different k-points, so a change in them needn't all be the coupling's.", "Its bands, in r²SCAN+rVV10, touch or overlap only slightly, and that functional can close a real gap."]}, "run_times": {"relaxation_and_ground_state": ["r²SCAN+rVV10 single point, 2 runs (10 atoms): 16 s (120 k-points, light settings) and 19 s (36 k-points, spin-polarised) on 4 vCPUs (AMD EPYC).", "r²SCAN+rVV10 single point, 2 runs (10 atoms): 11 s (120 k-points, spin-polarised, light settings) and 12 s (320 k-points) on 16 vCPUs (AMD EPYC).", "r²SCAN+rVV10 relaxation (10 atoms, 140 k-points, 6 steps): 20 s on 16 vCPUs (AMD EPYC).", "r²SCAN+rVV10 single point with band energies, 3 runs (10 atoms, 144 k-points): from 12 s (bands at 34 k-points) to 19 s (bands at 234 k-points) on 16 vCPUs (AMD EPYC), summing to 49 s.", "r²SCAN+rVV10 single point with density of states (10 atoms, 72 k-points, 576-point k-mesh for the density of states): 16 s on 16 vCPUs (AMD EPYC).", "r²SCAN+rVV10+SOC single point with density of states (10 atoms, 72 k-points, 576-point k-mesh for the density of states): 2.5 min on 16 vCPUs (AMD EPYC).", "r²SCAN+rVV10+SOC single point with band energies (10 atoms, 72 k-points, bands at 14 k-points): 20 s on 16 vCPUs (AMD EPYC).", "Together these used 77 vCPU-minutes."]}}